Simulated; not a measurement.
{"formula": "Rb3Na2TlBi2", "space_group": "P3m1", "property": "relaxed structure and formation energy", "method": {"name": "r²SCAN+rVV10", "program": "dft"}, "notes": ["A learned potential took the relaxation's first steps, and DFT finished it. No distortion of lower symmetry was looked for, except any that an order of spins or orbitals brings, so the crystal may be unstable against one.", "The values with spin–orbit coupling rest on a further run, with no atom moved. All the others leave it out.", "The hull is built from a list of measured and predicted phases of these elements, in the same method. Most of those were relaxed by a learned potential and then loosely by DFT, which in a few left the potential's cell as it was.", "Without spin–orbit coupling, which lowers free atoms of Tl, Pb, Bi and Po, the cohesive energy is too high.", "A label such as Rb1 counts that element's sites, in the structure's order.", "The formation energy is relative to bcc Rb, bcc Na, hcp Tl and rhombohedral Bi.", "Our list of phases has no other structure of this formula, so none was compared.", "Its two gaps alone don't show whether spin–orbit coupling has inverted the bands.", "Without spin–orbit coupling, the gap in r²SCAN+rVV10 of a compound of Pb, Bi or Po can be far wider than the real one, as it is in PbTe and Bi₂Te₃.", "With spin–orbit coupling a gap in r²SCAN+rVV10 is usually too narrow, unless the bands are inverted, so it needn't be nearer the real one than the gap without."], "caution": "Some of these results are doubtful; see the notes after them.", "values": {"formation_energy_eV_per_atom": -0.4, "energy_above_hull_meV_per_atom": 45, "cohesive_energy_eV_per_atom": 1.93, "band_gap_eV": 0.66, "gap_is_direct": false, "least_direct_gap_eV": 0.92, "density_g_per_cm3": 4.82, "volume_Å3_per_atom": 39.82, "magnetic_order": "none", "formation_energy_with_spin_orbit_eV_per_atom": -0.399, "band_gap_with_spin_orbit_eV": 0.35, "least_direct_gap_with_spin_orbit_eV": 0.44, "dimensions_of_bonding": 3, "is_polar": true, "nearest_neighbours_Å": {"Na–Bi": 3.26, "Na–Tl": 3.51, "Rb–Tl": 3.66, "Rb–Bi": 3.67}, "neighbours": {"Rb1": "4 Bi (1 at 3.67 and 3 at 3.80 Å), 3 Na at 3.77 Å, 3 Tl at 3.79 Å and 1 Rb at 3.87 Å", "Rb2": "4 Bi (3 at 3.77 and 1 at 4.01 Å), 3 Na at 3.81 Å and 4 Rb at 3.87 Å", "Rb3": "1 Tl at 3.66 Å, 4 Bi (3 at 3.78 and 1 at 4.00 Å), 3 Rb at 3.87 Å and 3 Na at 4.02 Å", "Na1": "3 Bi at 3.26 Å and 6 Rb (3 at 3.77 and 3 at 3.81 Å)", "Na2": "3 Bi at 3.29 Å, 3 Tl at 3.51 Å and 3 Rb at 4.02 Å", "Tl": "3 Na at 3.51 Å, 4 Rb (1 at 3.66 and 3 at 3.79 Å) and 3 Bi at 3.69 Å", "Bi1": "3 Na at 3.29 Å, 5 Rb (1 at 3.67, 3 at 3.78 and 1 at 4.01 Å) and 3 Tl at 3.69 Å", "Bi2": "3 Na at 3.26 Å, 7 Rb (3 at 3.77, 3 at 3.80 and 1 at 4.00 Å) and 1 Tl at 3.90 Å"}, "lowest_mixture_of_other_formulas": [{"formula": "Rb2NaBi", "space_group": "P6_3/mmc", "share_of_atoms": 0.375, "formation_energy_eV_per_atom": -0.506, "structure_is_from": "OQMD"}, {"formula": "RbNa2Bi", "space_group": "Fm-3m", "share_of_atoms": 0.25, "formation_energy_eV_per_atom": -0.506, "structure_is_from": "the Materials Project"}, {"formula": "Rb2Tl3Bi", "space_group": "Cm", "share_of_atoms": 0.188, "formation_energy_eV_per_atom": -0.258, "structure_is_from": "Alexandria"}, {"formula": "Rb2NaTlBi2", "space_group": "Ibam", "share_of_atoms": 0.188, "formation_energy_eV_per_atom": -0.432, "structure_is_from": "Alexandria"}], "energy_above_that_mixture_meV_per_atom": 45}, "structure": {"cell": {"a": 5.643, "c": 11.551}, "sites": [["Rb", "1a", 0, 0, 0], ["Rb", "1a", 0, 0, 0.3346], ["Rb", "1b", "1/3", "2/3", 0.5161], ["Na", "1c", "2/3", "1/3", 0.1638], ["Na", "1c", "2/3", "1/3", 0.7201], ["Tl", "1b", "1/3", "2/3", 0.8326], ["Bi", "1a", 0, 0, 0.6819], ["Bi", "1b", "1/3", "2/3", 0.1699]], "relaxed_in": "r²SCAN+rVV10", "before_relaxation": {"source": "a calculated one from the Open Quantum Materials Database", "space_group": "P3m1", "cell": {"a": 5.707, "c": 11.776}, "sites": [["Rb", "1a", 0, 0, 0], ["Rb", "1a", 0, 0, 0.3331], ["Rb", "1b", "1/3", "2/3", 0.516], ["Na", "1c", "2/3", "1/3", 0.1692], ["Na", "1c", "2/3", "1/3", 0.7159], ["Tl", "1b", "1/3", "2/3", 0.8294], ["Bi", "1a", 0, 0, 0.6823], ["Bi", "1b", "1/3", "2/3", 0.173]]}}, "notes_on_the_results": {"notes": ["With a gap as narrow as this crystal's, r²SCAN+rVV10 can put the wrong valley lowest, as it does in Ge.", "No moments survive from a start with parallel spins.", "The band gap is indirect, from K to A. The least direct gap lies at A."], "on_the_method": {"known_error": "On compounds with a large volume per atom in our tests, it missed measured formation enthalpies by 0.06 eV per atom and volumes by 1.7% on average. Its competing phases and elements may have used any of our builds. Put on one zero, their energies agreed within 0.13 meV per atom in nine of ten, but about one magnetic run in fifty ended in another state."}}, "run_times": {"relaxation_and_ground_state": ["The learned potential PET-MAD, first guess at the structure, which DFT may not use (8 atoms): 15 s on 4 vCPUs (AMD EPYC).", "r²SCAN+rVV10 single point, 2 runs (8 atoms): 10 s (75 k-points) and 17 s (36 k-points, spin-polarised) on 4 vCPUs (Intel Xeon).", "r²SCAN+rVV10 relaxation, 2 runs (8 atoms): 14 s (75 k-points, 7 steps) and 16 s (196 k-points, 4 steps) on 16 vCPUs (Intel Xeon).", "r²SCAN+rVV10 single point with band energies (8 atoms, 72 k-points, bands at 69 k-points): 8 s on 16 vCPUs (AMD EPYC).", "r²SCAN+rVV10 single point with band energies, 2 runs (8 atoms, 72 k-points): 12 s (bands at 12 k-points) and 20 s (bands at 29 k-points) on 4 vCPUs (Intel Xeon).", "r²SCAN+rVV10+SOC single point with band energies, 2 runs (8 atoms, 75 k-points): 12 s (with a search for the band edges over many further k-points) and 17 s (bands at 9 k-points) on 16 vCPUs (Intel Xeon).", "Together these used 23 vCPU-minutes."]}}